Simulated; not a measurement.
{"formula": "RbMgF3", "space_group": "P6_3/mmc", "property": "point defect", "of": {"defect": "Cl on F's site", "site": ["F", "6h", 0.5202, 0.0404, 0.25]}, "method": {"name": "r²SCAN supercell at one k-point, searched from several starting structures in PBEsol, corrected for its size, and set against HSE06's band edges", "program": "VASP 6.6.1, with our DFT code for the band edges and the permittivity, and pydefect 0.10.1 for the correction"}, "notes": ["The remaining notes are on the crystal's structure and ground state.", "The gap of a halide in r²SCAN is typically 25 to 35% too narrow, by our tests."], "caution": "Some of these results are doubtful; see the notes after them.", "structure": {"cell": {"a": 5.827, "c": 14.191}, "sites": [["Rb", "2b", 0, 0, 0.25], ["Rb", "4f", "1/3", "2/3", 0.0977], ["Mg", "2a", 0, 0, 0], ["Mg", "4f", "1/3", "2/3", 0.6528], ["F", "6h", 0.5202, 0.0404, 0.25], ["F", "12k", 0.1659, 0.3318, 0.5797]], "relaxed_in": "r²SCAN", "starting_structure": "a calculated one from the Materials Project"}, "values": {"host_band_gap_eV": 9.3, "stable_charges": [2, 1, 0], "transition_levels": [{"charges": "+2/+1", "above_valence_band_eV": 0.3, "below_conduction_band_eV": 9.0}, {"charges": "+1/0", "above_valence_band_eV": 1.54, "below_conduction_band_eV": 7.76}], "formation_energy_with_fermi_level_at_valence_band_top_eV": {"+2": -0.36, "+1": -0.06, "0": 1.49}, "formation_energy_with_fermi_level_in_mid_gap_eV": 1.49, "growth_for_these_energies": {"favours_the_defect": "most", "chemical_potentials_from_elements_at_0_K_eV": {"Cl": -1.2, "F": -2.93}, "in_equilibrium_with": ["solid MgF₂ from the Materials Project", "solid RbCl from the Materials Project"]}, "unpaired_electrons": {"+2": 0, "+1": 1, "0": 0}, "capture_of_a_carrier": {"charge_before": 1, "captures": "electron", "zero_phonon_line_eV": 7.76, "relaxation_energy_eV": 1.53, "mean_phonon_energy_meV": 45, "huang_rhys_factor": 34.0, "classical_barrier_to_nonradiative_capture_eV": 6.33, "emission_peak_if_radiative_eV": 6.23, "emission_width_at_300_K_eV": 0.74}}, "ground_state": {"method": "r²SCAN", "program": "our DFT code", "energy_above_hull_meV_per_atom": 0, "magnetic_order": "none"}, "notes_on_the_results": {"notes": ["Charges from +2 to −2 were calculated, in a supercell of 90 atoms whose images lie 10.1 Å apart. There, at one mean-value k-point, away from Γ, VASP relaxed 16 defect structures with PBEsol, and then, with r²SCAN, the best at each charge that the defect held. A relaxation stops, often at its first step in the second functional, once it is predicted to gain under 4 meV more in the first or 8 meV in the second, and that gain is counted. One that runs out of steps may have up to 50 meV left. The size correction (after Kumagai and Oba) uses a static permittivity of 5.6 to 6.0 by axis. Of two sites it is on the one that is lowest at a charge of 0, by 0.12 eV in PBEsol. Its other charges were started only there, and on another site its levels may differ.", "Aligned by the mean electrostatic potential, HSE06's valence-band top lies 1.10 eV below r²SCAN's, and its conduction-band bottom 0.19 eV above r²SCAN's, whose gap is 8.00 eV with the supercell's settings. Unless it is said below, a deep level stays put while those edges move, so its depth changes by that edge's shift.", "At a charge of 0, it has 2 Mg at 2.39 Å, 2 F at 2.87 Å and 4 Rb at 2.91 to 3.04 Å, where F had 2 Mg at 2.02 Å, 2 F at 2.56 Å and 4 Rb at 2.87 to 2.92 Å, and lies 0.4 Å off the site. At a charge of +1, with one unpaired electron and 59% of the atoms' spin on one Cl, it has 2 Mg at 2.58 Å, 8 F at 2.65 to 3.13 Å and 4 Rb at 2.92 to 3.15 Å, where F had 2 Mg at 2.02 Å, 6 F at 2.56 to 2.90 Å and 4 Rb at 2.87 to 2.92 Å, and lies 0.5 Å off the site. At a charge of +2, it has 2 Mg at 2.60 Å, 8 F at 2.71 to 3.12 Å and 4 Rb at 2.88 to 3.14 Å, where F had 2 Mg at 2.02 Å, 6 F at 2.56 to 2.90 Å and 4 Rb at 2.87 to 2.92 Å, and lies 0.6 Å off the site.", "At a charge of +1 the defect can capture an electron from the conduction-band bottom, which frees 7.76 eV. The atoms then move, by 3.3 amu^½ Å in mass-weighted distance, and give 1.53 eV to phonons, so the emission peaks at 6.23 eV. Of that relaxation, 0.52 eV is the correction for the cell's size, mostly for the ions' polarisation beyond it. The motion and its forces are only those within the cell. By the forces that set off that motion, the phonons' mean energy is 45 meV, and so the Huang–Rhys factor is 34. That makes the band 0.62 eV wide at half its height in the cold, and 0.74 eV at 300 K. The two states' parabolas cross 6.3 eV up, which is the classical barrier to capture without light. Any error in HSE06's gap passes into these energies. Stiff modes rule the phonons' mean energy, so the Huang–Rhys factor is a lower bound. In our tests in GaN, this method's emission peaks were 0.15 to 0.9 eV too low.", "Cl₂ and F₂ are taken as no richer than at 1000 K and 1 bar, and all else is at 0 K. With the Fermi level less than 0.18 eV above the valence-band top its energy is below zero, so it would form until it had pushed the Fermi level back. The supercell's shape and volume were held, and the strain around this Cl reaches its images, so the formation energies may be too high or too low.", "The level (+2/+1) lies inside r²SCAN's own valence band, and would leave the gap if it moved with that edge to HSE06's. By this method, the last hole at a charge of +2 and +1 is bound hardly more deeply, if at all, than one that traps itself in the perfect crystal, which gains 1.78 eV with its self-interaction avoided. So it may belong or pass to the host, and those charges may not be stable. An electron that might trap itself beside it wasn't sought. Only the nearest neighbours are listed, so longer bonds may be left out. HSE06 often makes so wide a gap too narrow, by a few tenths of an eV or, in the widest, by over 2 eV, so levels may lie further from one edge or both than is given, and one just inside the true gap may be missed. The edges' error also passes into the formation energies of charged states, and of those with a shallow or localised carrier.", "Another form of this crystal is 4 meV per atom lower, so this one may be unstable to a distortion that this supercell can't hold."], "on_the_method": {"known_error": "This sort of defect wasn't checked systematically, but donors' levels deeper than 0.1 eV were 0.4 eV from measured ones on average, and anion vacancies' 0.6 eV; formation energies were 0.5 eV off for Schottky and Frenkel pairs, nearly all in halides, and a like calculation of neutral oxygen vacancies was 0.8 eV off."}}, "run_times": {"this_property": ["Our DFT code, r²SCAN single point (30 atoms, 32 k-points): 17 s on 4 vCPUs (AMD EPYC).", "Our DFT code, HSE06 single point (30 atoms, 32 k-points): 97 s on 16 vCPUs (AMD EPYC).", "Our DFT code, r²SCAN single point with band energies (30 atoms, 50 k-points, bands at 4 k-points): 20 s on 4 vCPUs (AMD EPYC).", "Our DFT code, r²SCAN DFPT Γ-point phonons, permittivity and Born charges with their ground state (30 atoms, 32 k-points, further k-points of its own for the field's response): 47 s on 16 vCPUs (AMD EPYC).", "pydefect, finite-size charge corrections, 15 runs: 2 to 4 s each on 4 vCPUs (AMD EPYC), summing to 39 s.", "Its runs, timed or not, include those on the perfect crystal, and any on an element, but not those behind its hull of competing phases."]}}